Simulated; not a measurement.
{"material": "amorphous BLaO₃ on GaSb", "family": "amorphous insulators on silicon, germanium and other cubic channels", "design": {"channel": "GaSb", "host": "La", "guest": "B", "share": 0.5, "nitrogen": 0}, "what": "one periodic stack of amorphous BLaO₃ and GaSb(001), with two interfaces", "formula": "Ga48La32B32O108Sb40", "method": "A stack is periodic, with two abrupt interfaces on GaSb(001), and has no native oxide, interlayer, hydrogen or fixed charge. Both of the channel's faces end in Ga. The insulator has just enough extra anions to take the electrons of the faces' cut bonds. The insulator was melted and quenched between the faces by the learned potential PET-MAD, with every mass set to 25 u, under restraints that keep the channel whole, its back bonds free of anions, the anions apart and the film unpolarised. Then r²SCAN relaxed it for up to about eight steps at one k-point, with the channel's inner planes held, and lined up the two sides by the potentials at their atoms. The insulator's edges are medians over 6 cells of the glass alone, which PET-MAD quenched and r²SCAN relaxed. They are from PBE0 with 1/ε∞ of exact exchange, in one snapshot of PET-MAD's zero-point and 300 K vibrations. The channel's edges are HSE06's at r²SCAN's lattice, with the valence edge raised as spin–orbit coupling raises r²SCAN's. The code is our DFT code, but for the channel's lattice and spin–orbit shift and the glass's ε∞, which are VASP's.", "check_against_measurements": {"summary": "This method failed its check, against internal photoemission from one group on 12 channels and photoemission from seven groups on silicon. Between channels, a change in the insulator's conduction edge over the channel's valence edge was 0.68 eV off (root mean square), where 0.5 was allowed and predicting no change gives 0.70. A change of insulator was 0.69 eV off for electrons, against 0.64, and 0.87 for holes, against 0.92. Without silica, both were about twice as far off as predicting no change. Against internal photoemission, the conduction edges of insulators other than silica lay 0.5 eV too low on silicon, on average, and 0.5 eV too high on germanium. Barriers for holes were 0.7 eV too high on average, and Al₂O₃'s and HfO₂'s on silicon 0.9 to 2.3 eV too high. Nine of the alloy channels weren't compared, SiGe among them. The channel's gap, which the barrier for electrons subtracts, is unchecked, as are the density, the permittivity and the bonds.", "properties": {}}, "caveats": ["The potential feels no long-range field, and it sets where the ions near the interface end up, and so the interface's dipole. Melting eight pairs again in r²SCAN moved their mean barriers by up to 0.7 eV, and the standard errors leave that out.", "A stack has a gap if r²SCAN gives it over 0.3 eV at its one k-point. The others are averaged in, and the mean is unsound if they are the majority.", "By our own rule, a cell is partly crystallised if its cations' strongest Bragg peak is over half a perfect crystal's. Glassy ones have 0.15 to 0.4 of it, and some lie between.", "The hybrid's gaps of these glasses can miss those of real films by about 2 eV either way. Silica's is 9.9 eV against a measured 8.9 (Afanas'ev and Stesmans, 2000)."], "this_stack": {"electron_barrier_ev": 3.034, "hole_barrier_ev": 3.223, "r2scan_gap_at_one_k_point_ev": 1.283}, "mean_of_all_stacks": {"electron_barrier_ev": 3.051, "hole_barrier_ev": 3.205, "percent_with_a_gap": 90.0}, "partly_crystallised": false, "strongest_bragg_peak_of_the_cations": 0.146, "mean_atom_of_the_channel_faces": {"bonds_to_insulator_anions": 2.0, "bonds_to_insulator_cations": 0.062, "bonds_along_the_face": 0.0, "share_with_under_four_bonds": 0.0}, "largest_force_left_ev_angstrom": 0.057, "quench_ps": 14.7, "structure_from_learned_potential": {"lattice_angstrom": [[12.272, 0.0, 0.0], [0.0, 12.272, 0.0], [0.0, 0.0, 33.057]], "sites_fractional": [["Ga", 0.989, 0.9465, 0.4591], ["Ga", 0.263, 0.2468, 0.4606], ["Ga", 0.0331, 0.5323, 0.4554], ["Ga", 0.2578, 0.7445, 0.4612], ["Ga", 0.5392, 0.0301, 0.471], ["Ga", 0.7429, 0.2351, 0.4619], ["Ga", 0.5272, 0.5019, 0.467], ["Ga", 0.7673, 0.7724, 0.4578], ["Sb", 0.1254, 0.3673, 0.4172], ["Sb", 0.3854, 0.1149, 0.4191], ["Sb", 0.1372, 0.8662, 0.4123], ["Sb", 0.3875, 0.6159, 0.42], ["Sb", 0.6336, 0.3742, 0.4165], ["Sb", 0.8837, 0.1135, 0.4208], ["Sb", 0.6225, 0.8837, 0.4182], ["Sb", 0.8728, 0.6238, 0.4155], ["Ga", 0.9965, 0.2459, 0.3718], ["Ga", 0.2544, 0.0029, 0.3702], ["Ga", 0.0001, 0.7484, 0.3695], ["Ga", 0.2533, 0.5, 0.3724], ["Ga", 0.5009, 0.2496, 0.3719], ["Ga", 0.7513, 0.0026, 0.3714], ["Ga", 0.4993, 0.7488, 0.3725], ["Ga", 0.7505, 0.4979, 0.3696], ["Sb", 0.125, 0.125, 0.3248], ["Sb", 0.375, 0.375, 0.3248], ["Sb", 0.125, 0.625, 0.3248], ["Sb", 0.375, 0.875, 0.3248], ["Sb", 0.625, 0.125, 0.3248], ["Sb", 0.875, 0.375, 0.3248], ["Sb", 0.625, 0.625, 0.3248], ["Sb", 0.875, 0.875, 0.3248], ["Ga", 0.0, 0.0, 0.2784], ["Ga", 0.25, 0.25, 0.2784], ["Ga", 0.0, 0.5, 0.2784], ["Ga", 0.25, 0.75, 0.2784], ["Ga", 0.5, 0.0, 0.2784], ["Ga", 0.75, 0.25, 0.2784], ["Ga", 0.5, 0.5, 0.2784], ["Ga", 0.75, 0.75, 0.2784], ["Sb", 0.125, 0.375, 0.232], ["Sb", 0.375, 0.125, 0.232], ["Sb", 0.125, 0.875, 0.232], ["Sb", 0.375, 0.625, 0.232], ["Sb", 0.625, 0.375, 0.232], ["Sb", 0.875, 0.125, 0.232], ["Sb", 0.625, 0.875, 0.232], ["Sb", 0.875, 0.625, 0.232], ["Ga", 0.0, 0.25, 0.1856], ["Ga", 0.25, 0.0, 0.1856], ["Ga", 0.0, 0.75, 0.1856], ["Ga", 0.25, 0.5, 0.1856], ["Ga", 0.5, 0.25, 0.1856], ["Ga", 0.75, 0.0, 0.1856], ["Ga", 0.5, 0.75, 0.1856], ["Ga", 0.75, 0.5, 0.1856], ["Sb", 0.125, 0.125, 0.1392], ["Sb", 0.375, 0.375, 0.1392], ["Sb", 0.125, 0.625, 0.1392], ["Sb", 0.375, 0.875, 0.1392], ["Sb", 0.625, 0.125, 0.1392], ["Sb", 0.875, 0.375, 0.1392], ["Sb", 0.625, 0.625, 0.1392], ["Sb", 0.875, 0.875, 0.1392], ["Ga", 0.0008, 0.9977, 0.0905], ["Ga", 0.2527, 0.2483, 0.0924], ["Ga", 0.0003, 0.4953, 0.0924], ["Ga", 0.2533, 0.7441, 0.0932], ["Ga", 0.5035, 0.9996, 0.0956], ["Ga", 0.7561, 0.2472, 0.0904], ["Ga", 0.5003, 0.4942, 0.0928], ["Ga", 0.757, 0.7474, 0.0952], ["Sb", 0.1223, 0.366, 0.0449], ["Sb", 0.389, 0.1247, 0.048], ["Sb", 0.1328, 0.8673, 0.0448], ["Sb", 0.3693, 0.6122, 0.0467], ["Sb", 0.622, 0.3702, 0.0445], ["Sb", 0.8737, 0.1153, 0.0408], ["Sb", 0.6327, 0.8757, 0.053], ["Sb", 0.8725, 0.6221, 0.0472], ["Ga", 0.0298, 0.2162, 0.9983], ["Ga", 0.3126, 0.9541, 0.0091], ["Ga", 0.0245, 0.712, 0.0013], ["Ga", 0.2227, 0.5071, 0.9992], ["Ga", 0.5347, 0.2112, 0.9965], ["Ga", 0.7198, 0.002, 0.9976], ["Ga", 0.5067, 0.7466, 0.0128], ["Ga", 0.7003, 0.5425, 0.0065], ["O", 0.1225, 0.6127, 0.9813], ["O", 0.1563, 0.745, 0.7718], ["B", 0.287, 0.2372, 0.542], ["B", 0.7457, 0.3322, 0.6127], ["O", 0.0309, 0.2965, 0.844], ["La", 0.9534, 0.3536, 0.6832], ["O", 0.212, 0.1758, 0.7155], ["La", 0.1816, 0.3389, 0.8944], ["O", 0.9866, 0.1797, 0.7383], ["O", 0.5087, 0.4102, 0.5118], ["O", 0.9466, 0.0003, 0.8281], ["O", 0.7801, 0.2713, 0.5175], ["La", 0.237, 0.202, 0.6415], ["B", 0.6942, 0.3397, 0.8442], ["O", 0.7146, 0.7531, 0.5116], ["O", 0.2148, 0.7988, 0.707], ["O", 0.5593, 0.3384, 0.7568], ["O", 0.4659, 0.1037, 0.823], ["B", 0.4595, 0.887, 0.6576], ["B", 0.2283, 0.1306, 0.9631], ["O", 0.5895, 0.3558, 0.8607], ["La", 0.9681, 0.6751, 0.7537], ["La", 0.7791, 0.8836, 0.7318], ["La", 0.7164, 0.5944, 0.6499], ["O", 0.836, 0.3543, 0.9696], ["O", 0.3704, 0.5027, 0.6509], ["O", 0.8464, 0.2935, 0.6224], ["La", 0.6418, 0.8861, 0.8395], ["O", 0.9115, 0.6573, 0.8991], ["O", 0.6553, 0.2685, 0.6148], ["O", 0.8397, 0.8955, 0.56], ["La", 0.2176, 0.972, 0.538], ["O", 0.5585, 0.7785, 0.9054], ["B", 0.0475, 0.4549, 0.7564], ["O", 0.9828, 0.2425, 0.9449], ["B", 0.0038, 0.7289, 0.6704], ["O", 0.741, 0.4246, 0.8224], ["B", 0.9785, 0.737, 0.9114], ["O", 0.2301, 0.2786, 0.5729], ["La", 0.7366, 0.3848, 0.7489], ["B", 0.8782, 0.9211, 0.8095], ["O", 0.1479, 0.0215, 0.7795], ["O", 0.551, 0.5309, 0.6707], ["La", 0.2679, 0.5845, 0.8119], ["O", 0.7727, 0.962, 0.7948], ["O", 0.3433, 0.8874, 0.5836], ["O", 0.4889, 0.6124, 0.609], ["O", 0.7431, 0.0048, 0.8878], ["O", 0.7995, 0.4567, 0.6854], ["O", 0.543, 0.83, 0.6742], ["La", 0.4525, 0.4402, 0.9232], ["O", 0.7667, 0.6864, 0.7181], ["B", 0.0856, 0.6906, 0.6021], ["O", 0.9153, 0.9984, 0.9197], ["La", 0.3511, 0.6947, 0.5696], ["O", 0.8003, 0.2012, 0.9273], ["O", 0.8492, 0.8315, 0.8401], ["O", 0.6284, 0.152, 0.4796], ["O", 0.0876, 0.525, 0.7852], ["O", 0.4468, 0.7048, 0.8234], ["O", 0.9418, 0.8655, 0.7757], ["O", 0.272, 0.4735, 0.948], ["B", 0.4688, 0.5504, 0.6417], ["O", 0.3508, 0.3959, 0.8698], ["O", 0.8709, 0.4296, 0.5468], ["O", 0.4816, 0.9581, 0.6257], ["O", 0.8962, 0.8351, 0.4747], ["La", 0.4341, 0.287, 0.8156], ["B", 0.6445, 0.8536, 0.6555], ["La", 0.1302, 0.2084, 0.7861], ["La", 0.4447, 0.4534, 0.7246], ["O", 0.0916, 0.0555, 0.5847], ["O", 0.1388, 0.5235, 0.8683], ["O", 0.514, 0.0049, 0.8816], ["O", 0.401, 0.6668, 0.9162], ["La", 0.1962, 0.5289, 0.6703], ["B", 0.3889, 0.7972, 0.832], ["O", 0.3985, 0.2696, 0.538], ["O", 0.8284, 0.599, 0.579], ["O", 0.7606, 0.9165, 0.9525], ["B", 0.2369, 0.0918, 0.8641], ["O", 0.2757, 0.6267, 0.735], ["O", 0.9359, 0.4389, 0.7565], ["O", 0.2339, 0.5547, 0.5358], ["O", 0.4405, 0.8982, 0.8276], ["B", 0.2835, 0.7912, 0.6723], ["B", 0.8208, 0.723, 0.8365], ["O", 0.1113, 0.3574, 0.639], ["O", 0.4205, 0.4922, 0.7941], ["O", 0.9304, 0.0666, 0.6224], ["O", 0.5265, 0.0098, 0.5257], ["La", 0.6478, 0.8878, 0.5636], ["O", 0.3004, 0.2948, 0.7625], ["La", 0.089, 0.945, 0.9407], ["B", 0.508, 0.6774, 0.9061], ["B", 0.4351, 0.0193, 0.8481], ["La", 0.0733, 0.9785, 0.719], ["La", 0.5861, 0.5683, 0.8233], ["O", 0.8756, 0.6475, 0.8141], ["O", 0.5346, 0.7286, 0.536], ["La", 0.9112, 0.0707, 0.5506], ["O", 0.1525, 0.6334, 0.4734], ["O", 0.3556, 0.8784, 0.6714], ["O", 0.7334, 0.44, 0.5975], ["B", 0.3857, 0.9776, 0.6014], ["O", 0.2838, 0.7836, 0.8467], ["O", 0.1037, 0.0629, 0.6562], ["O", 0.9721, 0.7742, 0.9524], ["La", 0.6204, 0.1618, 0.9026], ["O", 0.966, 0.8093, 0.6958], ["B", 0.8219, 0.438, 0.9416], ["La", 0.7599, 0.116, 0.6464], ["O", 0.021, 0.7508, 0.6298], ["O", 0.2886, 0.0332, 0.9588], ["B", 0.2836, 0.2586, 0.7234], ["La", 0.593, 0.1912, 0.5499], ["O", 0.8133, 0.222, 0.7106], ["O", 0.137, 0.0532, 0.8778], ["O", 0.6213, 0.099, 0.9759], ["O", 0.2423, 0.1742, 0.5116], ["B", 0.8714, 0.2644, 0.9469], ["O", 0.1093, 0.4123, 0.7259], ["O", 0.5703, 0.5863, 0.8984], ["La", 0.9504, 0.4842, 0.847], ["La", 0.913, 0.1487, 0.869], ["O", 0.1064, 0.5819, 0.608], ["B", 0.219, 0.7217, 0.7385], ["O", 0.7136, 0.0721, 0.5778], ["B", 0.4157, 0.3527, 0.509], ["La", 0.9225, 0.7513, 0.5417], ["O", 0.9676, 0.2673, 0.5382], ["O", 0.5127, 0.2752, 0.947], ["O", 0.1329, 0.1101, 0.9856], ["O", 0.7415, 0.2392, 0.8472], ["O", 0.6966, 0.9439, 0.6692], ["B", 0.8725, 0.3202, 0.5339], ["O", 0.6834, 0.7872, 0.6268], ["O", 0.6174, 0.6086, 0.4849], ["O", 0.6129, 0.6583, 0.9862], ["B", 0.042, 0.0574, 0.6218], ["O", 0.6658, 0.752, 0.7743], ["O", 0.3338, 0.3104, 0.6915], ["O", 0.2497, 0.2235, 0.9446], ["B", 0.8077, 0.9735, 0.9199], ["O", 0.76, 0.5256, 0.9543], ["O", 0.8632, 0.4282, 0.9044], ["O", 0.722, 0.6984, 0.855], ["O", 0.2864, 0.8095, 0.5086], ["O", 0.2491, 0.1931, 0.847], ["B", 0.6148, 0.6918, 0.5119], ["O", 0.0496, 0.525, 0.5127], ["O", 0.3435, 0.3657, 0.4784], ["O", 0.3451, 0.0786, 0.5965], ["B", 0.8107, 0.4929, 0.5733], ["B", 0.6896, 0.6676, 0.7487], ["O", 0.1079, 0.7442, 0.567], ["O", 0.2254, 0.8256, 0.9393], ["La", 0.2066, 0.6521, 0.9167], ["La", 0.0877, 0.4098, 0.5713], ["O", 0.0259, 0.6276, 0.6864], ["O", 0.0412, 0.9777, 0.5094], ["O", 0.2733, 0.7148, 0.6446], ["B", 0.1535, 0.5755, 0.5103], ["O", 0.421, 0.8596, 0.9895], ["La", 0.3933, 0.8866, 0.9196], ["O", 0.8784, 0.0402, 0.7102], ["O", 0.6447, 0.5652, 0.7532], ["La", 0.7359, 0.7061, 0.9282], ["B", 0.8904, 0.1459, 0.7227], ["O", 0.0566, 0.7855, 0.8879], ["La", 0.1121, 0.8918, 0.8267], ["O", 0.3221, 0.0183, 0.8654]]}, "structure_after_r2scan": {"lattice_angstrom": [[12.272, 0.0, 0.0], [0.0, 12.272, 0.0], [0.0, 0.0, 33.057]], "sites_fractional": [["Ga", 0.9799, 0.9512, 0.4583], ["Ga", 0.2552, 0.256, 0.4597], ["Ga", 0.0243, 0.5366, 0.4542], ["Ga", 0.2479, 0.7505, 0.4604], ["Ga", 0.5294, 0.0373, 0.4705], ["Ga", 0.7355, 0.2396, 0.4615], ["Ga", 0.5236, 0.5049, 0.4663], ["Ga", 0.7596, 0.7772, 0.4576], ["Sb", 0.119, 0.3731, 0.4163], ["Sb", 0.3785, 0.1214, 0.4191], ["Sb", 0.1296, 0.8706, 0.4116], ["Sb", 0.3824, 0.6203, 0.4212], ["Sb", 0.6299, 0.3781, 0.4157], ["Sb", 0.8769, 0.1175, 0.4207], ["Sb", 0.6162, 0.8887, 0.4184], ["Sb", 0.8651, 0.6279, 0.4153], ["Ga", 0.9947, 0.2454, 0.3714], ["Ga", 0.2536, 0.0032, 0.37], ["Ga", 0.9976, 0.7471, 0.3692], ["Ga", 0.2535, 0.5013, 0.3725], ["Ga", 0.5001, 0.25, 0.3717], ["Ga", 0.7493, 0.0023, 0.3713], ["Ga", 0.4977, 0.7485, 0.3728], ["Ga", 0.7501, 0.4979, 0.3689], ["Sb", 0.125, 0.125, 0.3248], ["Sb", 0.375, 0.375, 0.3248], ["Sb", 0.125, 0.625, 0.3248], ["Sb", 0.375, 0.875, 0.3248], ["Sb", 0.625, 0.125, 0.3248], ["Sb", 0.875, 0.375, 0.3248], ["Sb", 0.625, 0.625, 0.3248], ["Sb", 0.875, 0.875, 0.3248], ["Ga", 0.0, 0.0, 0.2784], ["Ga", 0.25, 0.25, 0.2784], ["Ga", 0.0, 0.5, 0.2784], ["Ga", 0.25, 0.75, 0.2784], ["Ga", 0.5, 0.0, 0.2784], ["Ga", 0.75, 0.25, 0.2784], ["Ga", 0.5, 0.5, 0.2784], ["Ga", 0.75, 0.75, 0.2784], ["Sb", 0.125, 0.375, 0.232], ["Sb", 0.375, 0.125, 0.232], ["Sb", 0.125, 0.875, 0.232], ["Sb", 0.375, 0.625, 0.232], ["Sb", 0.625, 0.375, 0.232], ["Sb", 0.875, 0.125, 0.232], ["Sb", 0.625, 0.875, 0.232], ["Sb", 0.875, 0.625, 0.232], ["Ga", 0.0, 0.25, 0.1856], ["Ga", 0.25, 0.0, 0.1856], ["Ga", 0.0, 0.75, 0.1856], ["Ga", 0.25, 0.5, 0.1856], ["Ga", 0.5, 0.25, 0.1856], ["Ga", 0.75, 0.0, 0.1856], ["Ga", 0.5, 0.75, 0.1856], ["Ga", 0.75, 0.5, 0.1856], ["Sb", 0.125, 0.125, 0.1392], ["Sb", 0.375, 0.375, 0.1392], ["Sb", 0.125, 0.625, 0.1392], ["Sb", 0.375, 0.875, 0.1392], ["Sb", 0.625, 0.125, 0.1392], ["Sb", 0.875, 0.375, 0.1392], ["Sb", 0.625, 0.625, 0.1392], ["Sb", 0.875, 0.875, 0.1392], ["Ga", 0.9975, 0.001, 0.0905], ["Ga", 0.2497, 0.2514, 0.0923], ["Ga", 0.9963, 0.4987, 0.0922], ["Ga", 0.2488, 0.7476, 0.0933], ["Ga", 0.4999, 0.004, 0.0957], ["Ga", 0.7536, 0.2504, 0.0903], ["Ga", 0.4966, 0.4968, 0.0928], ["Ga", 0.7536, 0.7515, 0.095], ["Sb", 0.1175, 0.3695, 0.0452], ["Sb", 0.3856, 0.1302, 0.0484], ["Sb", 0.1277, 0.8718, 0.0455], ["Sb", 0.3629, 0.6144, 0.0471], ["Sb", 0.6198, 0.3754, 0.0449], ["Sb", 0.8672, 0.117, 0.0406], ["Sb", 0.6276, 0.8799, 0.0529], ["Sb", 0.8665, 0.6254, 0.047], ["Ga", 0.0202, 0.2232, 0.9988], ["Ga", 0.3029, 0.9621, 0.0101], ["Ga", 0.0154, 0.7218, 0.0022], ["Ga", 0.2123, 0.5144, 0.9994], ["Ga", 0.5295, 0.2213, 0.9971], ["Ga", 0.709, 0.0081, 0.9966], ["Ga", 0.4962, 0.7534, 0.014], ["Ga", 0.6924, 0.5495, 0.0066], ["O", 0.1114, 0.6198, 0.9831], ["O", 0.1305, 0.772, 0.7697], ["B", 0.2742, 0.2485, 0.5415], ["B", 0.73, 0.3454, 0.6125], ["O", 0.0162, 0.3117, 0.8431], ["La", 0.9384, 0.3641, 0.6836], ["O", 0.1987, 0.1845, 0.7152], ["La", 0.1654, 0.3505, 0.8941], ["O", 0.969, 0.1958, 0.7349], ["O", 0.5052, 0.409, 0.5102], ["O", 0.9217, 0.0195, 0.8264], ["O", 0.7685, 0.2815, 0.5167], ["La", 0.2269, 0.2159, 0.6411], ["B", 0.6768, 0.3564, 0.8449], ["O", 0.7036, 0.7609, 0.5109], ["O", 0.1895, 0.8192, 0.7042], ["O", 0.5451, 0.3507, 0.759], ["O", 0.4604, 0.1236, 0.8296], ["B", 0.4381, 0.9027, 0.6563], ["B", 0.2179, 0.1393, 0.9634], ["O", 0.5722, 0.3662, 0.8619], ["La", 0.9453, 0.694, 0.7527], ["La", 0.755, 0.9004, 0.7307], ["La", 0.7014, 0.6055, 0.6506], ["O", 0.8292, 0.3676, 0.9707], ["O", 0.3489, 0.511, 0.6545], ["O", 0.8307, 0.3089, 0.623], ["La", 0.6231, 0.9009, 0.8404], ["O", 0.8922, 0.6768, 0.899], ["O", 0.6403, 0.2805, 0.614], ["O", 0.8245, 0.9084, 0.5575], ["La", 0.2028, 0.9856, 0.5363], ["O", 0.5407, 0.7891, 0.9064], ["B", 0.029, 0.4729, 0.7573], ["O", 0.9716, 0.2511, 0.9458], ["B", 0.9825, 0.7471, 0.6691], ["O", 0.7203, 0.4442, 0.8238], ["B", 0.9625, 0.7531, 0.9117], ["O", 0.2154, 0.2904, 0.5718], ["La", 0.7224, 0.397, 0.7506], ["B", 0.8546, 0.9382, 0.8083], ["O", 0.1231, 0.0393, 0.7788], ["O", 0.5329, 0.5421, 0.6681], ["La", 0.2499, 0.6084, 0.8095], ["O", 0.7477, 0.9765, 0.7938], ["O", 0.3268, 0.9022, 0.5821], ["O", 0.4569, 0.6132, 0.6065], ["O", 0.7277, 0.02, 0.8878], ["O", 0.7858, 0.4708, 0.6872], ["O", 0.5198, 0.8447, 0.6734], ["La", 0.4384, 0.4502, 0.9226], ["O", 0.7464, 0.7034, 0.7175], ["B", 0.0691, 0.704, 0.6018], ["O", 0.9, 0.0113, 0.9199], ["La", 0.3332, 0.7084, 0.5676], ["O", 0.7869, 0.2171, 0.9279], ["O", 0.8292, 0.8492, 0.8395], ["O", 0.6214, 0.1563, 0.4789], ["O", 0.0674, 0.5492, 0.7842], ["O", 0.4295, 0.7258, 0.8235], ["O", 0.9174, 0.8823, 0.7746], ["O", 0.2566, 0.4826, 0.9477], ["B", 0.4454, 0.5571, 0.641], ["O", 0.3354, 0.4045, 0.8701], ["O", 0.8534, 0.4435, 0.5459], ["O", 0.4627, 0.9739, 0.6248], ["O", 0.8911, 0.8363, 0.4736], ["La", 0.418, 0.3021, 0.8162], ["B", 0.6213, 0.8658, 0.6544], ["La", 0.1122, 0.2256, 0.7845], ["La", 0.4322, 0.4607, 0.7239], ["O", 0.0749, 0.0632, 0.5833], ["O", 0.1235, 0.539, 0.8675], ["O", 0.4987, 0.0162, 0.8861], ["O", 0.3814, 0.6786, 0.9148], ["La", 0.1743, 0.5498, 0.6708], ["B", 0.3701, 0.8176, 0.832], ["O", 0.3856, 0.2805, 0.5383], ["O", 0.8125, 0.6118, 0.5797], ["O", 0.7463, 0.9232, 0.9507], ["B", 0.2207, 0.1063, 0.864], ["O", 0.2489, 0.6498, 0.7343], ["O", 0.9194, 0.4484, 0.76], ["O", 0.2212, 0.5626, 0.5359], ["O", 0.4232, 0.9182, 0.83], ["B", 0.2609, 0.8093, 0.6703], ["B", 0.8021, 0.7403, 0.8365], ["O", 0.0976, 0.3719, 0.6399], ["O", 0.4001, 0.5123, 0.7924], ["O", 0.9148, 0.0843, 0.6211], ["O", 0.514, 0.0197, 0.5251], ["La", 0.6332, 0.8981, 0.5618], ["O", 0.2872, 0.3046, 0.7619], ["La", 0.074, 0.9579, 0.9407], ["B", 0.4891, 0.6887, 0.9054], ["B", 0.422, 0.0382, 0.8529], ["La", 0.0548, 0.9957, 0.7175], ["La", 0.5677, 0.5893, 0.821], ["O", 0.8567, 0.6648, 0.8141], ["O", 0.522, 0.7381, 0.534], ["La", 0.897, 0.0828, 0.5489], ["O", 0.1447, 0.6364, 0.472], ["O", 0.3332, 0.8958, 0.6693], ["O", 0.7171, 0.4528, 0.5973], ["B", 0.3694, 0.9928, 0.5995], ["O", 0.2635, 0.8029, 0.8447], ["O", 0.088, 0.0814, 0.6546], ["O", 0.9631, 0.7843, 0.9535], ["La", 0.6054, 0.1765, 0.9016], ["O", 0.9431, 0.8277, 0.6939], ["B", 0.8159, 0.4506, 0.9423], ["La", 0.7427, 0.1281, 0.645], ["O", 0.0045, 0.7671, 0.6286], ["O", 0.2814, 0.0438, 0.9606], ["B", 0.2763, 0.2615, 0.7233], ["La", 0.5798, 0.2036, 0.5485], ["O", 0.7914, 0.2356, 0.7107], ["O", 0.1206, 0.0657, 0.8769], ["O", 0.6123, 0.1077, 0.9764], ["O", 0.2317, 0.1853, 0.5107], ["B", 0.8607, 0.2766, 0.9478], ["O", 0.0909, 0.4301, 0.7268], ["O", 0.5511, 0.598, 0.897], ["La", 0.9353, 0.5, 0.846], ["La", 0.8972, 0.1645, 0.8691], ["O", 0.0865, 0.595, 0.6083], ["B", 0.193, 0.7453, 0.7366], ["O", 0.6982, 0.0842, 0.5768], ["B", 0.4076, 0.3587, 0.5081], ["La", 0.9083, 0.7611, 0.5421], ["O", 0.9543, 0.2827, 0.5384], ["O", 0.505, 0.2889, 0.9486], ["O", 0.1237, 0.1179, 0.9866], ["O", 0.7291, 0.2581, 0.8472], ["O", 0.6746, 0.9565, 0.6674], ["B", 0.8587, 0.334, 0.5333], ["O", 0.6593, 0.797, 0.6262], ["O", 0.6105, 0.6116, 0.486], ["O", 0.6016, 0.6636, 0.9873], ["B", 0.0262, 0.0727, 0.6204], ["O", 0.6428, 0.7605, 0.7745], ["O", 0.3371, 0.3031, 0.6919], ["O", 0.2349, 0.2315, 0.9438], ["B", 0.7928, 0.9852, 0.919], ["O", 0.7497, 0.536, 0.9541], ["O", 0.8619, 0.442, 0.9058], ["O", 0.7037, 0.7159, 0.8553], ["O", 0.2719, 0.8204, 0.5071], ["O", 0.2311, 0.2056, 0.8454], ["B", 0.604, 0.6987, 0.5113], ["O", 0.0393, 0.5298, 0.5113], ["O", 0.336, 0.3744, 0.4777], ["O", 0.3294, 0.0938, 0.5939], ["B", 0.7942, 0.5058, 0.5731], ["B", 0.6693, 0.6803, 0.7476], ["O", 0.0937, 0.7549, 0.5663], ["O", 0.2082, 0.8358, 0.9413], ["La", 0.1874, 0.6622, 0.9175], ["La", 0.0734, 0.4211, 0.572], ["O", 0.0021, 0.6456, 0.6857], ["O", 0.0274, 0.9889, 0.5084], ["O", 0.2532, 0.7298, 0.6435], ["B", 0.143, 0.5805, 0.5092], ["O", 0.4108, 0.8665, 0.9909], ["La", 0.3767, 0.8958, 0.9207], ["O", 0.8575, 0.0545, 0.7093], ["O", 0.6264, 0.5762, 0.7508], ["La", 0.718, 0.7172, 0.9285], ["B", 0.8704, 0.1605, 0.7213], ["O", 0.0391, 0.8028, 0.8879], ["La", 0.0873, 0.9087, 0.826], ["O", 0.3092, 0.0383, 0.8691]]}, "definitions": "The barrier for holes is the channel's valence edge less the insulator's, and that for electrons is the insulator's conduction edge less the channel's. By our own rule, the glass's valence edge passes over one filled level for every 20 anions, which in oxides usually puts it 0.2 to 0.7 eV under the highest, and with nitrogen can put it further. Its conduction edge passes over up to as many empty levels that are spread over fewer than ten atoms.", "run_times": ["r²SCAN and HSE06 on the channel's crystal in our DFT code (8 atoms): 64 s on 16 vCPUs (AMD EPYC).", "melt, quench and vibrations of the glass with PET-MAD, 6 runs (105 atoms): 2,543 to 3,599 s each on 4 vCPUs (AMD EPYC).", "r²SCAN relaxation of the glass in our DFT code, 6 runs (105 atoms): 509 to 1,582 s each on 16 vCPUs (AMD EPYC, Intel Xeon).", "levels of the glass in our DFT code, once with HSE06 and twice with dielectric-dependent PBE0, 6 runs (105 atoms): 310 to 677 s each on 16 vCPUs (AMD EPYC, Intel Xeon).", "melt and quench of the insulator on the channel with PET-MAD, 10 runs (260 atoms): 975 to 1,771 s each on 16 vCPUs (AMD EPYC).", "r²SCAN relaxation of the stack in our DFT code, 10 runs (260 atoms): 369 to 1,044 s each on 16 vCPUs (AMD EPYC, Intel Xeon)."]}